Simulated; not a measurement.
{"formula": "InMoO4", "space_group": "P2_1/c", "property": "a calculation that gave no result", "of": {"calculation": "magnetocrystalline anisotropy", "settings": {"functional": "r2SCAN", "self-consistent": false}}, "method": {"name": "magnetocrystalline anisotropy, for the crystal as relaxed in r²SCAN+U (U = 2.7 eV on Mo)", "program": "dft"}, "notes": ["The remaining notes are on the crystal's structure and ground state.", "The gap in r²SCAN+U may be too narrow, but a U on Mo or W can also open a gap in a crystal that is really a metal.", "r²SCAN+U can choose the wrong magnetic order, or give one to a crystal that really has none.", "A U can give moments to a compound with one d electron that really has none, as it does the metal SrVO₃, and VO₂, whose ions really pair."], "caution": "The crystal's structure or ground state is in some doubt; see the notes after the results.", "structure": {"cell": {"a": 7.453, "b": 5.256, "c": 7.497, "beta": 101.06}, "sites": [["In", "4e", 0.1613, 0.2385, 0.3469], ["Mo", "4e", 0.3291, 0.748, 0.6679], ["O", "4e", 0.1026, 0.5738, 0.1884], ["O", "4e", 0.1954, 0.0547, 0.091], ["O", "4e", 0.3103, 0.6071, 0.9275], ["O", "4e", 0.4429, 0.1006, 0.7916]], "relaxed_in": "r²SCAN+U (U = 2.7 eV on Mo)", "starting_structure": "a calculated one from the Alexandria database"}, "ground_state": {"method": "r²SCAN+U", "program": "dft", "energy_above_hull_meV_per_atom": 26, "magnetic_order": "ferromagnetic"}, "notes_on_the_results": {"notes": ["The anisotropy is not settled, since second variation couldn't be solved, and self-consistent runs alone aren't made for an order of so low a symmetry. The finest k-mesh has 54 points, with a smearing of 0.05 eV.", "The remaining notes are on the crystal's structure and ground state.", "Another structure of this formula, one from Alexandria in space group Cmmm, lies 18 meV per atom below the crystal."]}, "run_times": {"this_calculation": ["r²SCAN single point with force-theorem magnetic anisotropy, stopped by an error (24 atoms, 45 k-points, spin-polarised): 35 s on 16 vCPUs (AMD EPYC).", "r²SCAN single point, 2 runs (24 atoms, spin-polarised): 18 s (45 k-points) and 19 s (54 k-points) on 16 vCPUs (AMD EPYC).", "pymatgen, Ewald sums of magnetic dipoles: 1 s on 4 vCPUs (AMD EPYC).", "Together these used 19 vCPU-minutes."]}}